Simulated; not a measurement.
{"formula": "Ba2YFe3O8", "space_group": "P4/mmm", "property": "altermagnetism and spin splitting", "method": {"name": "r²SCAN+U (U = 2.5 eV on Fe)", "program": "dft", "known_error": "Its classing of a given order agreed with a second analysis for all 137 antiferromagnets in our tests, so it is as sure as the calculated order and structure."}, "notes": ["The remaining notes are on the crystal's structure and ground state.", "In our tests on oxides, the gap in r²SCAN with a U missed measured ones by 0.5 eV on average, and was about as often too wide as too narrow.", "r²SCAN+U can choose the wrong magnetic order, or give one to a crystal that really has none."], "values": {"is_altermagnet": false, "largest_spin_moment_within_a_sphere_μB": 3.85}, "measured": ["Measured: ordered moment 3.49 μB (for Fe, 295 K, neutron powder diffraction)."], "structure": {"cell": {"a": 3.924, "c": 11.836}, "sites": [["Ba", "2g", 0, 0, 0.3375], ["Y", "1a", 0, 0, 0], ["Fe", "1d", 0.5, 0.5, 0.5], ["Fe", "2h", 0.5, 0.5, 0.1599], ["O", "2e", 0, 0.5, 0.5], ["O", "2h", 0.5, 0.5, 0.3155], ["O", "4i", 0, 0.5, 0.1173]], "relaxed_in": "r²SCAN+U (U = 2.5 eV on Fe)", "starting_structure": "a calculated one from the Materials Project"}, "ground_state": {"method": "r²SCAN+U", "program": "dft", "energy_above_hull_meV_per_atom": 1, "magnetic_order": "antiferromagnetic"}, "notes_on_the_results": {"notes": ["In the calculated order, spins are opposed in all of the Fe2–Fe2 pairs at 3.78 Å and in all of the Fe1–Fe1 pairs at 3.92 Å. An element's sites are numbered as they come in the structure. The real crystal's pattern can be another.", "It isn't an altermagnet, since a translation takes one spin's atoms to the other's, which makes the two spins' bands the same at every k-point. None of the orders that were searched is one."]}}